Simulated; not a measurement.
{"material": "amorphous Hf₀.₇Nd₀.₃O₁.₈₅ on 4H-SiC", "family": "amorphous insulators on GaN and silicon carbide", "design": {"channel": "4H-SiC", "host": "Hf", "guest": "Nd", "share": 0.3, "nitrogen": 0}, "what": "band alignment of amorphous Hf₀.₇Nd₀.₃O₁.₈₅ on 4H-SiC(0001)", "method": "The line-up is the mean of 10 stacks in r²SCAN, and the insulator's edges are the median of 6 vibrating cells in dielectric-dependent PBE0. All were quenched with the learned potential PET-MAD. The channel's edges are HSE06's, with spin–orbit coupling. The code is our DFT code, but for the channel's lattice and spin–orbit shift and the permittivity, which are VASP's. The interfaces are abrupt, with no interlayer. A stack has a gap if r²SCAN gives it over 0.3 eV at its one k-point. The others are averaged in, and the barriers are unsound if they are the majority. The optical permittivity is from r²SCAN in VASP.", "check_against_measurements": {"summary": "Barriers for holes were compared with 18 photoemission values from three groups, mostly of simple oxides on GaN. A change of insulator within one group's values was 0.63 eV off, against 1.03 eV for predicting no change, but among the metal oxides alone it was hardly better than predicting no change. Barriers for electrons failed the same check (1.6 eV off, no better than no change), and oxynitrides, the interface's own dipole and the other properties are unchecked.", "properties": {"barrier for holes": {"bar": "missed, with an error in a change of 0.63 eV, where 0.5 was allowed and predicting no change gives 1.03", "least_change_taken_as_resolved": "0.65 eV"}}, "failed": {"barrier for electrons": "an error in a change of 1.63 eV, against a bar of 0.50 and 1.60 for predicting no change"}}, "known_limit": "Against 12 measured cases on GaN and SiC, ten of this method's conduction edges were within about 0.8 eV, as often high as low. MgO's was about 3 eV too low, and that of an oxide of Al and Ti 1.5 eV too high. So a change in the barrier for electrons between insulators was no better than predicting none. Where our DFT code holds a lanthanide's 4f shell in the core, it uses pslibrary's PAW files with an added f projector. That projector was set by agreement with VASP, so a repeat in VASP isn't wholly independent.", "caveats": ["The learned potential treated Nd as La. DFT has Nd with its 4f shell in the core, so the edges leave out any 4f levels.", "By our own rule, a cell is partly crystallised if its cations' strongest Bragg peak is over half a perfect crystal's. Glassy ones have 0.15 to 0.4 of it, and some lie between.", "The hybrid's gaps of these glasses can miss those of real films by about 2 eV either way. Silica's is 9.9 eV against a measured 8.9 (Afanas'ev and Stesmans, 2000), and MgO's barriers on GaN are 2.3 eV for holes and 0.1 for electrons, against a measured 1.2 and 2.8 (Supardan and colleagues, 2019)."], "against_photoemission": "This very pair wasn't compared. In the check's HfO₂ on 4H-SiC, the insulator's conduction edge over the channel's valence edge is 0.23 eV above one group's measured value, and the barrier for holes is 0.57 eV above one group's measured value. This design may miss by another amount.", "percent_of_stacks_with_a_gap": 100.0, "channel_gap_ev": 3.137, "values": {"electron_barrier_ev": 0.496, "hole_barrier_ev": 2.21, "insulator_gap_ev": 5.842, "density_g_cm3": 8.318, "optical_permittivity": 4.094}, "standard_errors_of_sampling": {"electron_barrier_ev": 0.094, "hole_barrier_ev": 0.101, "insulator_gap_ev": 0.058, "density_g_cm3": 0.044, "optical_permittivity": 0.019}, "partly_crystallised_but_counted_with_the_rest": {"stacks": "2 of 10", "cells_of_the_glass": "0 of 6"}, "definitions": "The barrier for holes is the channel's valence edge less the insulator's, and that for electrons is the insulator's conduction edge less the channel's. By our own rule, the glass's valence edge passes over one filled level for every 20 anions, which in oxides usually puts it 0.2 to 0.7 eV under the highest, and with nitrogen can put it further. Its conduction edge passes over up to as many empty levels that are spread over fewer than ten atoms.", "run_times": ["r²SCAN and HSE06 on the channel's crystal in our DFT code (8 atoms): 8 s on 16 vCPUs (Intel Xeon).", "melt, quench and vibrations of the glass with PET-MAD, 6 runs (97 atoms): 1,496 to 2,676 s each on 4 vCPUs (AMD EPYC).", "r²SCAN relaxation of the glass in our DFT code, 6 runs (97 atoms): 206 to 702 s each on 16 vCPUs (AMD EPYC, Intel Xeon).", "levels of the glass in our DFT code, once with HSE06 and twice with dielectric-dependent PBE0, 6 runs (97 atoms): 371 to 950 s each on 16 vCPUs (AMD EPYC, Intel Xeon).", "melt and quench of the insulator on the channel with PET-MAD, 10 runs (274 atoms): 667 to 1,677 s each on 16 vCPUs (AMD EPYC, Intel Xeon).", "r²SCAN relaxation of the stack in our DFT code, 10 runs (370 atoms): 301 to 1,087 s each on 16 vCPUs (AMD EPYC, Intel Xeon)."]}